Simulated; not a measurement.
{"formula": "LaY3O6", "space_group": "C2", "property": "point defect", "of": {"defect": "O vacancy", "site": ["O", "4c", 0.1056, 0.4049, 0.7045]}, "method": {"name": "HSE06 supercell at one k-point, with the atoms held where r²SCAN left them after a search in PBEsol, and corrected for its size", "program": "VASP 6.6.1, with our DFT code for the band gap and the permittivities, and pydefect 0.10.1 for the correction", "known_error": "Seven anion vacancies' levels were 0.5 eV from measured ones on average."}, "notes": ["The remaining notes are on the crystal's structure and ground state.", "The gap in r²SCAN is typically 20 to 30% too narrow, by our tests."], "caution": "Some of these results are doubtful; see the notes after them.", "structure": {"cell": {"a": 15.293, "b": 10.789, "c": 10.785, "beta": 134.85}, "sites": [["La", "2a", 0, 0, 0], ["La", "2a", 0, 0.4939, 0], ["La", "4c", 0.03, 0.7764, 0.2831], ["Y", "2b", 0, 0.0609, 0.5], ["Y", "2b", 0, 0.5543, 0.5], ["Y", "4c", 0.0344, 0.2758, 0.7812], ["Y", "4c", 0.2415, 0.2789, 0.7386], ["Y", "4c", 0.2485, 0.5261, 0.9667], ["Y", "4c", 0.2487, 0.0262, 0.5339], ["Y", "4c", 0.2497, 0.2742, 0.249], ["O", "4c", 0.1056, 0.4049, 0.7045], ["O", "4c", 0.114, 0.1517, 0.0087], ["O", "4c", 0.1152, 0.1755, 0.4747], ["O", "4c", 0.1156, 0.9096, 0.5266], ["O", "4c", 0.1232, 0.3699, 0.2684], ["O", "4c", 0.1227, 0.6482, 0.2189], ["O", "4c", 0.123, 0.6698, 0.7568], ["O", "4c", 0.1317, 0.8761, 0.993], ["O", "4c", 0.1519, 0.1361, 0.7811], ["O", "4c", 0.1534, 0.6302, 0.5256], ["O", "4c", 0.1565, 0.4112, 0.0219], ["O", "4c", 0.1591, 0.9171, 0.2917]], "relaxed_in": "r²SCAN", "starting_structure": "a guess, made by putting other elements into another crystal's structure, and relaxing or resizing it with learned potentials"}, "values": {"host_band_gap_eV": 5.19, "stable_charges": [2, 1, 0], "further_charges_may_be_stable": true, "transition_levels": [{"charges": "+2/+1", "above_valence_band_eV": 3.03, "below_conduction_band_eV": 2.16}, {"charges": "+1/0", "above_valence_band_eV": 4.07, "below_conduction_band_eV": 1.12}]}, "ground_state": {"method": "r²SCAN", "program": "our DFT code", "energy_above_hull_meV_per_atom": 22, "magnetic_order": "none"}, "notes_on_the_results": {"notes": ["Charges from +2 to 0 were calculated, in a supercell of 80 atoms whose images lie 10.8 Å apart. There, at one mean-value k-point, away from Γ, VASP relaxed eight defect structures with PBEsol, and then, with r²SCAN, the best at each charge that the defect held. A relaxation stops, often at its first step in the second functional, once it is predicted to gain under 4 meV more in the first or 8 meV in the second, and that gain is counted. One that runs out of steps may have up to 50 meV left. The size correction (after Kumagai and Oba) uses a static permittivity of 14.0 to 14.2 by axis. Of three sites it is on the one that is lowest at a charge of +2, by 0.00 and 0.08 eV in PBEsol. Its other charges were started only there, and on another site its levels may differ. Of the twelve sites that O has, only three were calculated.", "VASP then ran HSE06 on three of the defect's structures and on the perfect cell, with the atoms held. Those are the states that were stable in r²SCAN or might become so, and the hybrid hasn't tested any other charge. The valence-band top is the perfect cell's highest level, moved by r²SCAN's step from its k-point to the true top, and the gap of 5.2 eV is HSE06's by our DFT code.", "As the Fermi level rises through the gap, the defect's charge goes from +2 to +1, then 0. (+2/+1) lies 3.03 eV above the valence-band top and 2.16 eV below the conduction-band bottom. (+1/0) lies 4.07 eV above the valence-band top and 1.12 eV below the conduction-band bottom. No negative state was found to be stable in the gap.", "Counting from the valence-band top, the study from r²SCAN's energies, in the same gap, has (+2/+1) at 2.98 eV; (+1/0) at 4.08 eV.", "At a charge of +2, its 4 nearest Y (at first 2.25 to 2.40 Å away) move about 0.2 Å outwards. At a charge of +1, with one unpaired electron and 67% of the atoms' spin on three Y, its 4 nearest Y (at first 2.25 to 2.40 Å away) move about 0.1 Å outwards. At a charge of 0, its 4 nearest Y (at first 2.25 to 2.40 Å away) move about 0.05 Å outwards.", "Much of the conduction-band bottom lies on La, whose 4f levels r²SCAN misplaces, so the defect's levels are less sure than usual. No run was made at a negative charge, since the search stops where PBEsol shows no level of the defect's own for more electrons, so such a state isn't ruled out.", "HSE06 often makes so wide a gap too narrow, by a few tenths of an eV or, in the widest, by over 2 eV, so levels may lie further from one edge or both than is given, and one just inside the true gap may be missed."]}, "run_times": {"this_property": ["Our DFT code, r²SCAN single point (40 atoms, 24 k-points): 25 s on 16 vCPUs (Intel Xeon).", "Our DFT code, HSE06 single point with band energies (40 atoms, 2×2×2 k-mesh, bands at 1 k-point): 6.3 min on 16 vCPUs (Intel Xeon).", "Our DFT code, r²SCAN single point with band energies (40 atoms, 3×3×3 k-mesh, bands at 4 k-points): 33 s on 16 vCPUs (Intel Xeon).", "Our DFT code, r²SCAN DFPT Γ-point phonons, permittivity and Born charges with their ground state (40 atoms, 24 k-points, further k-points of its own for the field's response): 4.6 min on 16 vCPUs (AMD EPYC).", "pydefect, finite-size charge corrections, 10 runs: 2 to 3 s each on 4 vCPUs, summing to 23 s.", "Its runs, timed or not, include those on the perfect crystal, and the semilocal search for the defect's structures."]}}